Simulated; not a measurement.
{"formula": "K2LiAlP2", "space_group": "Ibam", "property": "infrared spectrum", "method": {"name": "r²SCAN, from the harmonic vibrations at Γ and the Born charges", "program": "dft", "known_error": "In our tests of r²SCAN on 200 measured infrared and Raman lines of 41 crystals, half of the frequencies were within 1.6% and nine in ten within 7%, soft ones worst, but no intensity was compared with a measurement."}, "notes": ["By symmetry, the optical modes are 4Ag + 6B1g + 4B2g + 4B3g, seen in Raman spectra alone; 3B1u + 5B2u + 5B3u, seen in infrared spectra alone; and 2Au, seen in neither.", "Only a few kinds of bond are examined in naming a mode's motion, so it may also stretch others.", "The lines are at their harmonic, transverse frequencies. Stability away from Γ wasn't calculated. Intensities are areas, averaged over directions and for a mole of the formula as it's written. A relative one has the largest as 100, and is null where symmetry forbids the line. Brackets give the direction of the field that is absorbed. Only the main shares of the kinetic energy are given.", "The remaining notes are on the crystal's structure and ground state.", "The gap in r²SCAN is typically 20 to 30% too narrow, by our tests."], "values": {"infrared_active_lines": 13, "strongest_line_cm-1": 325, "its_intensity_km_per_mol": 1001, "total_intensity_km_per_mol": 2270, "highest_polar_longitudinal_frequency_cm-1": 435, "lines": [{"frequency_cm-1": 107, "symmetry": "Au", "relative_intensity": null, "raman_active": false, "kinetic_energy": "K 99%"}, {"frequency_cm-1": 108, "symmetry": "B3u (∥ a)", "relative_intensity": 0, "raman_active": false, "kinetic_energy": "K 91%"}, {"frequency_cm-1": 109, "symmetry": "B1g", "relative_intensity": null, "raman_active": true, "kinetic_energy": "K 95%"}, {"frequency_cm-1": 111, "symmetry": "Ag", "relative_intensity": null, "raman_active": true, "kinetic_energy": "K 98%"}, {"frequency_cm-1": 112, "symmetry": "B3g", "relative_intensity": null, "raman_active": true, "kinetic_energy": "K 98%"}, {"frequency_cm-1": 114, "symmetry": "B1g", "relative_intensity": null, "raman_active": true, "kinetic_energy": "K 86%"}, {"frequency_cm-1": 129, "symmetry": "B2u (∥ b)", "relative_intensity": 6, "raman_active": false, "kinetic_energy": "K 80%"}, {"frequency_cm-1": 132, "symmetry": "B1u (∥ c)", "relative_intensity": 8, "raman_active": false, "kinetic_energy": "K 55%, P 27%, Al 16%"}, {"frequency_cm-1": 134, "symmetry": "B2g", "relative_intensity": null, "raman_active": true, "kinetic_energy": "K 97%"}, {"frequency_cm-1": 137, "symmetry": "Ag", "relative_intensity": null, "raman_active": true, "kinetic_energy": "K 97%"}, {"frequency_cm-1": 146, "symmetry": "B3u (∥ a)", "relative_intensity": 7, "raman_active": false, "kinetic_energy": "K 59%, P 26%"}, {"frequency_cm-1": 155, "symmetry": "B2u (∥ b)", "relative_intensity": 13, "raman_active": false, "kinetic_energy": "K 72%, P 24%"}, {"frequency_cm-1": 178, "symmetry": "B1g", "relative_intensity": null, "raman_active": true, "kinetic_energy": "P 83%, K 16%"}, {"frequency_cm-1": 198, "symmetry": "B3g", "relative_intensity": null, "raman_active": true, "kinetic_energy": "P 54%, Al 44%"}, {"frequency_cm-1": 205, "symmetry": "B3u (∥ a)", "relative_intensity": 0, "raman_active": false, "kinetic_energy": "P 91%"}, {"frequency_cm-1": 206, "symmetry": "B2g", "relative_intensity": null, "raman_active": true, "kinetic_energy": "P 56%, Al 42%"}, {"frequency_cm-1": 208, "symmetry": "B2u (∥ b)", "relative_intensity": 0, "raman_active": false, "kinetic_energy": "P 81%"}, {"frequency_cm-1": 218, "symmetry": "Ag", "relative_intensity": null, "raman_active": true, "kinetic_energy": "P 96%"}, {"frequency_cm-1": 247, "symmetry": "B1g", "relative_intensity": null, "raman_active": true, "kinetic_energy": "P 70%, Al 25%"}, {"frequency_cm-1": 255, "symmetry": "B1u (∥ c)", "relative_intensity": 1, "raman_active": false, "kinetic_energy": "Li 87%"}, {"frequency_cm-1": 280, "symmetry": "B3g", "relative_intensity": null, "raman_active": true, "kinetic_energy": "Li 50%, P 27%, Al 23%", "motion": "stretches Al–P"}, {"frequency_cm-1": 292, "symmetry": "Au", "relative_intensity": null, "raman_active": false, "kinetic_energy": "P 99%"}, {"frequency_cm-1": 305, "symmetry": "B2g", "relative_intensity": null, "raman_active": true, "kinetic_energy": "Al 53%, P 34%", "motion": "stretches Al–P"}, {"frequency_cm-1": 316, "symmetry": "Ag", "relative_intensity": null, "raman_active": true, "kinetic_energy": "P 100%", "motion": "stretches Al–P"}, {"frequency_cm-1": 318, "symmetry": "B3u (∥ a)", "relative_intensity": 70, "raman_active": false, "kinetic_energy": "Li 64%, P 26%"}, {"frequency_cm-1": 324, "symmetry": "B2g", "relative_intensity": null, "raman_active": true, "kinetic_energy": "Li 84%"}, {"frequency_cm-1": 325, "symmetry": "B2u (∥ b)", "relative_intensity": 1, "raman_active": false, "kinetic_energy": "Li 62%, Al 18%, P 16%"}, {"frequency_cm-1": 325, "symmetry": "B1u (∥ c)", "relative_intensity": 100, "raman_active": false, "kinetic_energy": "Al 56%, P 37%", "motion": "stretches Al–P"}, {"frequency_cm-1": 341, "symmetry": "B3g", "relative_intensity": null, "raman_active": true, "kinetic_energy": "Li 49%, Al 32%, P 17%", "motion": "stretches Al–P"}, {"frequency_cm-1": 350, "symmetry": "B1g", "relative_intensity": null, "raman_active": true, "kinetic_energy": "Li 77%"}, {"frequency_cm-1": 404, "symmetry": "B3u (∥ a)", "relative_intensity": 4, "raman_active": false, "kinetic_energy": "Al 56%, Li 27%, P 16%", "motion": "stretches Al–P"}, {"frequency_cm-1": 408, "symmetry": "B1g", "relative_intensity": null, "raman_active": true, "kinetic_energy": "Al 66%, Li 18%, P 16%", "motion": "stretches Al–P"}, {"frequency_cm-1": 421, "symmetry": "B2u (∥ b)", "relative_intensity": 14, "raman_active": false, "kinetic_energy": "Al 45%, P 28%, Li 26%", "motion": "stretches Al–P"}]}, "structure": {"cell": {"a": 6.145, "b": 14.741, "c": 6.092}, "sites": [["K", "8j", 0.2265, 0.1741, 0], ["Li", "4a", 0, 0, 0.25], ["Al", "4b", 0.5, 0, 0.25], ["P", "8j", 0.2207, 0.4114, 0]], "relaxed_in": "r²SCAN", "starting_structure": "a calculated one from the Materials Project"}, "ground_state": {"method": "r²SCAN", "program": "dft", "energy_above_hull_meV_per_atom": 0, "magnetic_order": "none"}, "notes_on_the_results": {"notes": ["The Born charges, as means over directions and each element's atoms, are 1.11 for K, 0.82 for Li, 1.90 for Al and −2.47 for P. A line's dipole needn't follow from the mean Born charges, since their principal values run from 0.23 to 1.36 for Li, from 0.90 to 3.13 for Al and from −3.04 to −1.61 for P."]}, "run_times": {"this_property": ["r²SCAN DFPT Γ-point phonons, permittivity and Born charges with their ground state (12 atoms, 64 k-points, further k-points of its own for the field's response): 33 s on 4 vCPUs (AMD EPYC)."]}}